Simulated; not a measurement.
{"formula": "La5Y2In", "space_group": "Fmm2", "property": "Bader charges", "method": {"name": "r²SCAN, with Bader's analysis of the density", "program": "our DFT code", "known_error": "In our tests on over 100 crystals, our DFT code's and VASP's mean charges of an element differed by 0.01 e in the median, and by about 0.3 e at most, in perchlorates, where our DFT code's match a calculation with all the electrons."}, "notes": ["Sites are numbered by element in the order of the structure's list, and are given only where an element's atoms differ by 0.05 e or more.", "A Bader charge is not an oxidation state: in a salt it's usually smaller, and in an alloy it also counts how the atoms share the space.", "Our own script averages the atoms' charges, and gives any maximum of the density on a bond between two like atoms of a non-metal or metalloid to those atoms.", "Electrons between the atoms, as in an electride, count as an atom's unless the density has a maximum there."], "values": {"mean_charges_e": {"La": 0.17, "Y": 0.49, "In": -1.81}, "charges_of_unlike_sites_e": {"La1": 0.2, "La2": 0.3, "La3": 0.01}, "mean_basin_volumes_Å3": {"La": 34.4, "Y": 28.3, "In": 41.4}}, "structure": {"cell": {"a": 7.443, "b": 11.412, "c": 12.704}, "sites": [["La", "4a", 0, 0, 0], ["La", "8b", 0.25, 0.25, 0.0886], ["La", "8d", 0.2165, 0, 0.7563], ["Y", "8c", 0, 0.2255, 0.3464], ["In", "4a", 0, 0, 0.5048]], "relaxed_in": "r²SCAN", "starting_structure": "a calculated one from the Alexandria database"}, "ground_state": {"method": "r²SCAN", "program": "our DFT code", "energy_above_hull_meV_per_atom": 26, "magnetic_order": "none"}, "run_times": {"this_property": ["Our DFT code, r²SCAN single point with Bader charges (8 atoms, 360 k-points): 50 s on 4 vCPUs (AMD EPYC)."]}}